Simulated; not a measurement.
{"series": "Core levels of trimethylsilyl compounds, Me3SiX, as free molecules", "what_changes": "the group X", "about": "These values are gathered from the members' own records, and the series may have further members that aren't given here. A pair of members is compared in the methods that have both. The methods disagree on it if two put it in opposite orders, each by more than any stated margin, and it's otherwise too close to tell if one is within that margin. Signs are counted likewise. A percentage is null where the mean size is within the margin. Agreement between methods doesn't show that they're right.", "quantities": [{"quantity": "Si 2p3/2 binding energy from the vacuum level, in eV", "methods_and_checks": ["Plane-wave PAW DFT in VASP 6.6.1, as the difference of total energies with and without a core hole, corrected on a surface for the hole's periodic images. Each functional takes the same structure, which r²SCAN+rVV10 in our DFT code relaxed, mostly from a learned potential's proposal. Each element's binding energies are tied to one measured line, so the functionals' agreement on their size shows little, and it's their changes between members that test them. The runs have a frozen core, and on our test molecules r²SCAN's 2p shifts of Al, Si, P and S were on average 6 to 7% larger than all-electron PySCF's, by up to 0.6 eV, and some metals' were off by as large a share or more. A small shift whose initial- and final-state parts nearly cancel can be off by a larger one. A member with unlike atoms of an element gives the sort that its note names. Unless the quantity names an element, that atom can be of another element from one member to the next, as the one that binds comes first. Outside metals each face has its own zero, its vacuum level, so a change of binding energy between faces includes that of their potentials, and spectra wouldn't show it as it stands. Members can differ in their site and coverage, and their own records have the known errors."], "members": [{"member": "SiHMe3", "note": "2p3/2 of Si bonded to H and 3 C", "r²SCAN": 105.97, "HSE06": 105.98, "RPBE": 105.92, "PBEsol": 105.99}, {"member": "SiMe4", "note": "2p3/2 of Si bonded to 4 C", "r²SCAN": 105.7, "HSE06": 105.72, "RPBE": 105.65, "PBEsol": 105.74}, {"member": "SiMe3F", "note": "2p3/2 of Si bonded to F and 3 C", "r²SCAN": 107.05, "HSE06": 107.09, "RPBE": 106.94, "PBEsol": 107.02}, {"member": "SiMe3Cl", "note": "2p3/2 of Si bonded to 3 C and Cl", "r²SCAN": 106.91, "HSE06": 106.95, "RPBE": 106.81, "PBEsol": 106.9}, {"member": "SiMe3(OH)", "note": "2p3/2 of Si bonded to O and 3 C", "r²SCAN": 106.47, "HSE06": 106.5, "RPBE": 106.39, "PBEsol": 106.46}, {"member": "SiMe3(OMe)", "note": "2p3/2 of Si bonded to O and 3 C", "r²SCAN": 106.32, "HSE06": 106.34, "RPBE": 106.23, "PBEsol": 106.31}, {"member": "SiMe3(OEt)", "note": "2p3/2 of Si bonded to O and 3 C", "r²SCAN": 106.24, "HSE06": 106.27, "RPBE": 106.15, "PBEsol": 106.23}, {"member": "SiMe3(NH2)", "note": "2p3/2 of Si bonded to N and 3 C", "r²SCAN": 106.03, "HSE06": 106.06, "RPBE": 105.96, "PBEsol": 106.04}, {"member": "SiMe3(NMe2)", "note": "2p3/2 of Si bonded to N and 3 C", "r²SCAN": 105.85, "HSE06": 105.88, "RPBE": 105.79, "PBEsol": 105.86}, {"member": "SiMe3(NEt2)", "note": "2p3/2 of Si bonded to N and 3 C", "r²SCAN": 105.76, "HSE06": 105.78, "RPBE": 105.68, "PBEsol": 105.76}, {"member": "SiMe3(NC4H8)", "note": "2p3/2 of Si bonded to N and 3 C", "r²SCAN": 105.7, "HSE06": 105.73, "RPBE": 105.63, "PBEsol": 105.7}, {"member": "SiMe3(NHSiMe3)", "note": "2p3/2 of Si bonded to N and 3 C", "r²SCAN": 105.89, "HSE06": 105.91, "RPBE": 105.81, "PBEsol": 105.89}], "agreement": {"margin": 0.1, "all methods": {"on_each_member's_sign": {"agree": 12, "disagree": 0}, "on_each_pair's_order": {"agree": 57, "disagree": 0, "too_close_to_tell": 9}}, "HSE06 against r²SCAN": {"on_each_member's_sign": {"agree": 12, "disagree": 0}, "on_each_pair's_order": {"agree": 57, "disagree": 0, "too_close_to_tell": 9}, "mean_difference": 0.0267, "mean_absolute_difference_as_percent_of_the_mean_size": 0.0, "mean_absolute_difference_in_changes_between_members_as_percent_of_their_mean_size": 1.9}, "RPBE against r²SCAN": {"on_each_member's_sign": {"agree": 12, "disagree": 0}, "on_each_pair's_order": {"agree": 58, "disagree": 0, "too_close_to_tell": 8}, "mean_difference": -0.0775, "mean_absolute_difference_as_percent_of_the_mean_size": 0.1, "mean_absolute_difference_in_changes_between_members_as_percent_of_their_mean_size": 4.2}, "PBEsol against r²SCAN": {"on_each_member's_sign": {"agree": 12, "disagree": 0}, "on_each_pair's_order": {"agree": 58, "disagree": 0, "too_close_to_tell": 8}, "mean_difference": 0.000833, "mean_absolute_difference_as_percent_of_the_mean_size": 0.0, "mean_absolute_difference_in_changes_between_members_as_percent_of_their_mean_size": 3.8}}}, {"quantity": "C 1s binding energy from the vacuum level, in eV", "methods_and_checks": ["Plane-wave PAW DFT in VASP 6.6.1, as the difference of total energies with and without a core hole, corrected on a surface for the hole's periodic images. Each functional takes the same structure, which r²SCAN+rVV10 in our DFT code relaxed, mostly from a learned potential's proposal. Each element's binding energies are tied to one measured line, so the functionals' agreement on their size shows little, and it's their changes between members that test them. The runs have a frozen core, and on our test molecules r²SCAN's 2p shifts of Al, Si, P and S were on average 6 to 7% larger than all-electron PySCF's, by up to 0.6 eV, and some metals' were off by as large a share or more. A small shift whose initial- and final-state parts nearly cancel can be off by a larger one. A member with unlike atoms of an element gives the sort that its note names. Unless the quantity names an element, that atom can be of another element from one member to the next, as the one that binds comes first. Outside metals each face has its own zero, its vacuum level, so a change of binding energy between faces includes that of their potentials, and spectra wouldn't show it as it stands. Members can differ in their site and coverage, and their own records have the known errors."], "members": [{"member": "SiHMe3", "note": "1s of C bonded to 3 H and Si", "r²SCAN": 289.92, "HSE06": 289.94, "RPBE": 289.91, "PBEsol": 289.98}, {"member": "SiMe4", "note": "1s of C bonded to 3 H and Si", "r²SCAN": 289.74, "HSE06": 289.75, "RPBE": 289.72, "PBEsol": 289.8}, {"member": "SiMe3F", "note": "1s of C bonded to 3 H and Si", "r²SCAN": 290.13, "HSE06": 290.16, "RPBE": 290.1, "PBEsol": 290.19}, {"member": "SiMe3Cl", "note": "1s of C bonded to 3 H and Si", "r²SCAN": 290.15, "HSE06": 290.17, "RPBE": 290.11, "PBEsol": 290.2}, {"member": "SiMe3(OH)", "note": "1s of C bonded to 3 H and Si", "r²SCAN": 289.89, "HSE06": 289.91, "RPBE": 289.86, "PBEsol": 289.94}, {"member": "SiMe3(OMe)", "note": "1s of C bonded to 3 H and Si", "r²SCAN": 289.83, "HSE06": 289.85, "RPBE": 289.8, "PBEsol": 289.88}, {"member": "SiMe3(OEt)", "note": "1s of C bonded to 3 H and Si", "r²SCAN": 289.78, "HSE06": 289.81, "RPBE": 289.75, "PBEsol": 289.84}, {"member": "SiMe3(NH2)", "note": "1s of C bonded to 3 H and Si", "r²SCAN": 289.75, "HSE06": 289.77, "RPBE": 289.73, "PBEsol": 289.81}, {"member": "SiMe3(NMe2)", "note": "1s of C bonded to 3 H and Si", "r²SCAN": 289.7, "HSE06": 289.72, "RPBE": 289.68, "PBEsol": 289.76}, {"member": "SiMe3(NEt2)", "note": "1s of C bonded to 3 H and Si", "r²SCAN": 289.56, "HSE06": 289.57, "RPBE": 289.53, "PBEsol": 289.61}, {"member": "SiMe3(NC4H8)", "note": "1s of C bonded to 3 H and Si", "r²SCAN": 289.58, "HSE06": 289.59, "RPBE": 289.55, "PBEsol": 289.63}, {"member": "SiMe3(NHSiMe3)", "note": "1s of C bonded to 3 H and Si", "r²SCAN": 289.61, "HSE06": 289.62, "RPBE": 289.58, "PBEsol": 289.66}], "agreement": {"margin": 0.1, "all methods": {"on_each_member's_sign": {"agree": 12, "disagree": 0}, "on_each_pair's_order": {"agree": 48, "disagree": 0, "too_close_to_tell": 18}}, "HSE06 against r²SCAN": {"on_each_member's_sign": {"agree": 12, "disagree": 0}, "on_each_pair's_order": {"agree": 48, "disagree": 0, "too_close_to_tell": 18}, "mean_difference": 0.0183, "mean_absolute_difference_as_percent_of_the_mean_size": 0.0, "mean_absolute_difference_in_changes_between_members_as_percent_of_their_mean_size": 3.5}, "RPBE against r²SCAN": {"on_each_member's_sign": {"agree": 12, "disagree": 0}, "on_each_pair's_order": {"agree": 49, "disagree": 0, "too_close_to_tell": 17}, "mean_difference": -0.0267, "mean_absolute_difference_as_percent_of_the_mean_size": 0.0, "mean_absolute_difference_in_changes_between_members_as_percent_of_their_mean_size": 3.6}, "PBEsol against r²SCAN": {"on_each_member's_sign": {"agree": 12, "disagree": 0}, "on_each_pair's_order": {"agree": 48, "disagree": 0, "too_close_to_tell": 18}, "mean_difference": 0.055, "mean_absolute_difference_as_percent_of_the_mean_size": 0.0, "mean_absolute_difference_in_changes_between_members_as_percent_of_their_mean_size": 2.4}}}, {"quantity": "O 1s binding energy from the vacuum level, in eV", "methods_and_checks": ["Plane-wave PAW DFT in VASP 6.6.1, as the difference of total energies with and without a core hole, corrected on a surface for the hole's periodic images. Each functional takes the same structure, which r²SCAN+rVV10 in our DFT code relaxed, mostly from a learned potential's proposal. Each element's binding energies are tied to one measured line, so the functionals' agreement on their size shows little, and it's their changes between members that test them. The runs have a frozen core, and on our test molecules r²SCAN's 2p shifts of Al, Si, P and S were on average 6 to 7% larger than all-electron PySCF's, by up to 0.6 eV, and some metals' were off by as large a share or more. A small shift whose initial- and final-state parts nearly cancel can be off by a larger one. A member with unlike atoms of an element gives the sort that its note names. Unless the quantity names an element, that atom can be of another element from one member to the next, as the one that binds comes first. Outside metals each face has its own zero, its vacuum level, so a change of binding energy between faces includes that of their potentials, and spectra wouldn't show it as it stands. Members can differ in their site and coverage, and their own records have the known errors."], "members": [{"member": "SiMe3(OH)", "note": "1s of O bonded to H and Si", "r²SCAN": 538.13, "HSE06": 538.09, "RPBE": 538.03, "PBEsol": 538.14}, {"member": "SiMe3(OMe)", "note": "1s of O bonded to C and Si", "r²SCAN": 537.58, "HSE06": 537.55, "RPBE": 537.5, "PBEsol": 537.68}, {"member": "SiMe3(OEt)", "note": "1s of O bonded to C and Si", "r²SCAN": 537.34, "HSE06": 537.3, "RPBE": 537.24, "PBEsol": 537.43}], "agreement": {"margin": 0.1, "all methods": {"on_each_member's_sign": {"agree": 3, "disagree": 0}, "on_each_pair's_order": {"agree": 3, "disagree": 0}}, "HSE06 against r²SCAN": {"on_each_member's_sign": {"agree": 3, "disagree": 0}, "on_each_pair's_order": {"agree": 3, "disagree": 0}, "mean_difference": -0.0367, "mean_absolute_difference_as_percent_of_the_mean_size": 0.0, "mean_absolute_difference_in_changes_between_members_as_percent_of_their_mean_size": 1.3}, "RPBE against r²SCAN": {"on_each_member's_sign": {"agree": 3, "disagree": 0}, "on_each_pair's_order": {"agree": 3, "disagree": 0}, "mean_difference": -0.0933, "mean_absolute_difference_as_percent_of_the_mean_size": 0.0, "mean_absolute_difference_in_changes_between_members_as_percent_of_their_mean_size": 2.5}, "PBEsol against r²SCAN": {"on_each_member's_sign": {"agree": 3, "disagree": 0}, "on_each_pair's_order": {"agree": 3, "disagree": 0}, "mean_difference": 0.0667, "mean_absolute_difference_as_percent_of_the_mean_size": 0.0, "mean_absolute_difference_in_changes_between_members_as_percent_of_their_mean_size": 11.4}}}, {"quantity": "N 1s binding energy from the vacuum level, in eV", "methods_and_checks": ["Plane-wave PAW DFT in VASP 6.6.1, as the difference of total energies with and without a core hole, corrected on a surface for the hole's periodic images. Each functional takes the same structure, which r²SCAN+rVV10 in our DFT code relaxed, mostly from a learned potential's proposal. Each element's binding energies are tied to one measured line, so the functionals' agreement on their size shows little, and it's their changes between members that test them. The runs have a frozen core, and on our test molecules r²SCAN's 2p shifts of Al, Si, P and S were on average 6 to 7% larger than all-electron PySCF's, by up to 0.6 eV, and some metals' were off by as large a share or more. A small shift whose initial- and final-state parts nearly cancel can be off by a larger one. A member with unlike atoms of an element gives the sort that its note names. Unless the quantity names an element, that atom can be of another element from one member to the next, as the one that binds comes first. Outside metals each face has its own zero, its vacuum level, so a change of binding energy between faces includes that of their potentials, and spectra wouldn't show it as it stands. Members can differ in their site and coverage, and their own records have the known errors."], "members": [{"member": "SiMe3(NH2)", "note": "1s of N bonded to 2 H and Si", "r²SCAN": 404.08, "HSE06": 404.09, "RPBE": 404.01, "PBEsol": 404.11}, {"member": "SiMe3(NMe2)", "note": "1s of N bonded to 2 C and Si", "r²SCAN": 403.73, "HSE06": 403.76, "RPBE": 403.69, "PBEsol": 403.89}, {"member": "SiMe3(NEt2)", "note": "1s of N bonded to 2 C and Si", "r²SCAN": 403.38, "HSE06": 403.44, "RPBE": 403.33, "PBEsol": 403.54}, {"member": "SiMe3(NC4H8)", "note": "1s of N bonded to 2 C and Si", "r²SCAN": 403.34, "HSE06": 403.36, "RPBE": 403.29, "PBEsol": 403.5}, {"member": "SiMe3(NHSiMe3)", "note": "1s of N bonded to H and 2 Si", "r²SCAN": 403.11, "HSE06": 403.12, "RPBE": 403.02, "PBEsol": 403.19}], "agreement": {"margin": 0.1, "all methods": {"on_each_member's_sign": {"agree": 5, "disagree": 0}, "on_each_pair's_order": {"agree": 9, "disagree": 0, "too_close_to_tell": 1}}, "HSE06 against r²SCAN": {"on_each_member's_sign": {"agree": 5, "disagree": 0}, "on_each_pair's_order": {"agree": 9, "disagree": 0, "too_close_to_tell": 1}, "mean_difference": 0.026, "mean_absolute_difference_as_percent_of_the_mean_size": 0.0, "mean_absolute_difference_in_changes_between_members_as_percent_of_their_mean_size": 5.2}, "RPBE against r²SCAN": {"on_each_member's_sign": {"agree": 5, "disagree": 0}, "on_each_pair's_order": {"agree": 9, "disagree": 0, "too_close_to_tell": 1}, "mean_difference": -0.06, "mean_absolute_difference_as_percent_of_the_mean_size": 0.0, "mean_absolute_difference_in_changes_between_members_as_percent_of_their_mean_size": 5.2}, "PBEsol against r²SCAN": {"on_each_member's_sign": {"agree": 5, "disagree": 0}, "on_each_pair's_order": {"agree": 9, "disagree": 0, "too_close_to_tell": 1}, "mean_difference": 0.118, "mean_absolute_difference_as_percent_of_the_mean_size": 0.0, "mean_absolute_difference_in_changes_between_members_as_percent_of_their_mean_size": 14.6}}}]}